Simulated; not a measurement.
{"step": "Nb(N(CH3)2)2* → Nb(N(CH3)2)* + N(CH3)2*", "face": "NbSi₂(10-12)", "about": "Part of a network of reactions for the thermal atomic layer deposition of NbSi2 on itself. The slab was cut from the crystal at rev-vdW-DF2's lattice (a = 4.810, c = 6.607 Å), and is 7.6 Å thick, with its lowest 52% of atoms held and Si outermost. In rev-vdW-DF2 it had the lowest surface energy, by only 1 to 3%, of 24 endings of 6 low-index faces that aren't polar, each in its smallest cell, at chemical potentials midway between those of the film's equilibria with its two neighbouring solids. In rev-vdW-DF2's tests of this slab with Cl, CO and an adatom, a finer k-mesh than the energies' moved an energy of adsorption by up to 0.006 eV (0.5%), a wider cell (where the site was the same) by 0.01 eV (1.0%), and more held layers by 0.03 eV (2.5%), where the percentages are of those energies' mean size.", "method": "Plane-wave PAW DFT in our DFT code. rev-vdW-DF2 made the structures and vibrations, from starts that learned potentials proposed, and r²SCAN+rVV10, optB88-vdW and RPBE are single points on those structures. optB88-vdW is close kin to rev-vdW-DF2, so their agreement shows little, and RPBE has no dispersion, so it binds large fragments too weakly. A star marks what is adsorbed. Each fragment is alone in its cell on a clean face, where a film that grows is crowded and rough. Energies are electronic, with no zero-point energy unless they say so. The slab is Nb27Si60, with its lowest 45 atoms held, in a cell of 1.53 nm² by 25 Å, with a dipole correction. Its k-mesh is 2×2 shifted for structures and 3×3 shifted for energies, which are extrapolated from a Gaussian smearing of 0.2 eV. Each energy had a search for lower electronic states. rev-vdW-DF2's also tested for a magnet, and the other methods have spin only where it found one. Wavenumbers are with the slab held still, so by the reduced mass the stretch of a bond to one of its atoms is too low, by up to about half where that atom is much the lighter. Reactants and products are each at their lowest found, and apart, from runs that aren't among those timed here. Atoms count as bonded within 1.22 times the sum of their covalent radii plus 0.1 Å, and hollows of different stacking aren't told apart.", "search": "The learned potential PET-MAD began 18 scans and 40 guesses with the bonds half made, and refined the lowest, which it also tried at 24 other places. Another learned potential climbed from 32 copies of the lowest tops. DFT tried 4 of the lowest paths, and a lower one may exist. Moves between sites and conformers are taken to be faster than the step. One calculator jumped between all these structures, which is the likely cause of any warning on its trajectory's energy.", "known_errors": ["Against 15 barriers of small molecules on Ru, Rh, Ir and NiAl, derived from measurements (three are those of functionals that match molecular beams, one of them RPBE), the mean absolute error was 0.41 eV (46% of the mean size) in rev-vdW-DF2, 0.50 (55%) in r²SCAN+rVV10, 0.35 (39%) in optB88-vdW and 0.16 (18%) in RPBE. On average rev-vdW-DF2 put the 7 from the gas 0.56 eV (77%) too low, the 5 splittings on the surface 0.29 eV (31%) too low and the 3 recombinations 0.28 eV (22%) too high. In rev-vdW-DF2, 29 differences between them of over 0.2 eV (0.87 on average) were 58% off, and 86% had the right sign. So rev-vdW-DF2 missed our pass mark (0.2 eV and 25%, with differences under 50% off and 85% right in sign). RPBE met it. Trends between faces are barely tested. No measured case had a halogen, a precursor or a large ligand, or was on Mo or a silicide.", "In all 26 whole reactions that were checked against tabulated enthalpies (of metal halides, carbonyls and RuO₄), all four methods put the way from the gaseous precursor to the film too far uphill, by a mean 1.6 to 1.9 eV a molecule (47% to 57% of the mean size). Their spread doesn't show this error, and how it's shared among the steps is unknown.", "A random 162 steps were searched again on PET-MAD alone, about three times as hard and from another seed. In rev-vdW-DF2 its top was over 0.1 eV lower (about 14% of a typical barrier) in 24, and that much higher in 11. Only 10 of the lower ones were converged saddles that lead to the products, and those were at most 0.5 eV lower.", "As a test of the program alone, VASP made r²SCAN+rVV10 single points on the same structures for 1099 steps of smaller fragments without spin. Its barriers differed from our DFT code's by a mean 0.004 eV (0.6% of their mean size), and by at most 0.03."], "outcome": "The top is a saddle that was converged on DFT's forces, with a negative curvature along its mode. DFT relaxations from its two sides gave the structures before and after it. Those could stop at 0.05 eV/Å, so either may be a shelf and no true minimum.", "top_above_the_reactants_eV": {"rev-vdW-DF2": 0.57, "r²SCAN+rVV10": 0.65, "optB88-vdW": 0.57, "RPBE": 0.39, "range": "0.26 eV, 48% of their mean size (0.08 eV without RPBE)"}, "reaction_energy_eV": {"rev-vdW-DF2": -0.22, "r²SCAN+rVV10": -0.26, "optB88-vdW": -0.18, "RPBE": -0.34, "range": "0.16 eV, 64% of their mean size (0.08 eV without RPBE)", "signs": "agree"}, "rates": {"about": "By transition-state theory, at kT/h over the highest in free energy of the top and the two sides, with no tunnelling, diffusion or count of equivalent paths. Where two fragments meet, a constant is per site, and is to be multiplied by both coverages. The adsorbate's atoms vibrate harmonically on a rigid slab, with imaginary modes and those under 50 cm⁻¹ raised to that, which understates the entropy of what is loosely bound.", "°C": [200, 300, 400], "forward": {"rev-vdW-DF2_zero_point_change_to_the_top_eV": -0.07, "rev-vdW-DF2_prefactor_over_the_top_at_300_°C_per_s": "9.7e+13", "log10_rate_constant_per_s": {"rev-vdW-DF2": [8.5, 9.5, 10.2], "r²SCAN+rVV10": [7.7, 8.9, 9.7], "optB88-vdW": [8.6, 9.6, 10.3], "RPBE": [10.4, 11.1, 11.6], "range": [2.7, 2.2, 1.9], "range_without_RPBE": [0.9, 0.7, 0.6]}}, "backward": {"rev-vdW-DF2_zero_point_change_to_the_top_eV": -0.05, "rev-vdW-DF2_prefactor_over_the_top_at_300_°C_per_s": "1.8e+13", "log10_rate_constant_per_s": {"rev-vdW-DF2": [5.3, 6.7, 7.7], "r²SCAN+rVV10": [4.0, 5.7, 6.8], "optB88-vdW": [5.7, 7.1, 8.0], "RPBE": [5.9, 7.2, 8.1], "range": [1.9, 1.5, 1.3], "range_without_RPBE": [1.7, 1.4, 1.2]}}}, "in_rev-vdW-DF2": {"apart": {"Nb(N(CH3)2)2*": "Nb to 2 Nb and 5 Si; N to 1 Si (×2)", "Nb(N(CH3)2)*": "Nb to 2 Nb and 5 Si", "N(CH3)2*": "N to 1 Nb and 1 Si"}, "along_the_path": {"before": {"eV_against_the_top_on_the_structures_mesh": -0.56, "parting_Nb1–N6_Å": 2.36, "bonded": "Nb to 2 Nb and 5 Si; N to 1 Si"}, "top": {"eV_against_the_top_on_the_structures_mesh": 0.0, "parting_Nb1–N6_Å": 3.94, "bonded": "Nb to 2 Nb and 5 Si; N to 1 Si"}, "after": {"eV_against_the_top_on_the_structures_mesh": -0.15, "parting_Nb1–N6_Å": 4.21, "bonded": "Nb to 2 Nb and 5 Si; N to 2 Si"}}, "at_the_top": {"bonds_to_the_slab_Å": {"Nb1–Si(s)": [2.56, 2.6, 2.66, 2.67, 2.84], "Nb1–Nb(s)": [3.15, 3.27], "N6–Si(s)": [1.81]}, "own_bonds_Å": {"C2–N6": 1.46, "N6–C7": 1.46, "Nb1–N15": 1.99, "C11–N15": 1.44, "Nb1–C16": 2.73, "N15–C16": 1.46}, "bader_charge_e": 0.03, "bader_charges_e": {"Nb1": 1.12, "C2": 0.32, "N6": -1.36, "C7": 0.32, "C11": 0.36, "N15": -1.11, "C16": 0.31}, "work_function_eV": {"clean": 4.98, "with_it": 4.03}, "d_band_centre_of_the_bonded_atoms_when_clean_eV": 0.64, "largest_move_of_a_slab_atom_Å": 0.32, "wavenumbers_cm-1": "58i 41 55 67 93 107 122 127 150 157 184 191 213 248 269 273 292 297 324 494 525 900 909 1029 1041 1049 1062 1099 1106 1136 1158 1217 1236 1377 1382 1390 1399 1411 1416 1425 1426 1429 1436 1446 1464 2793 2877 2879 2886 2895 2915 2928 2939 2945 2994 3002 3012", "structure_Å": "Nb1 0.00 0.00 0.96; C2 -0.03 -4.28 2.27; H3 -0.30 -5.26 2.71; H4 0.28 -3.60 3.09; H5 0.83 -4.42 1.60; N6 -1.16 -3.72 1.54; C7 -2.34 -3.58 2.39; H8 -2.12 -3.00 3.30; H9 -2.70 -4.58 2.69; H10 -3.15 -3.07 1.84; C11 1.94 -0.62 3.48; H12 1.91 -1.58 4.04; H13 2.14 0.18 4.21; H14 2.78 -0.67 2.77; N15 0.70 -0.40 2.78; C16 -0.49 -0.37 3.62; H17 -0.45 0.45 4.36; H18 -1.40 -0.20 2.99; H19 -0.64 -1.33 4.15; Si(s) -0.27 0.07 -1.63; Nb(s) -2.65 -0.88 -0.74; Nb(s) 0.53 2.61 -0.72; Si(s) 1.55 -1.46 -0.64; Si(s) -0.87 -2.59 0.16; Si(s) 2.32 0.89 -0.02; Si(s) -1.87 1.51 0.08"}}, "run_times": ["a search for a fragment's poses with the learned potential PET-MAD (106 atoms): 1,323 s on 16 vCPUs (Intel Xeon).", "a search for a step's saddles with the learned potential PET-MAD (106 atoms): 1,264 s on 16 vCPUs (Intel Xeon).", "rev-vdW-DF2 search for a saddle and its ends in our DFT code, with the learned potential PET-MAD choosing the steps, 2 runs (106 atoms): 1,410 to 2,119 s each on 16 vCPUs (Intel Xeon).", "rev-vdW-DF2 relaxation of a slab in our DFT code (87 atoms): 33 s on 16 vCPUs (AMD EPYC).", "rev-vdW-DF2 single point on a slab in our DFT code, with a search for lower electronic states, 3 runs (87 to 106 atoms): 16 to 344 s each on 16 vCPUs (AMD EPYC, Intel Xeon).", "r²SCAN+rVV10 single point on a slab in our DFT code, with a search for lower electronic states, 2 runs (87 to 106 atoms): 89 to 476 s each on 16 vCPUs (AMD EPYC, Intel Xeon).", "optB88-vdW single point on a slab in our DFT code, with a search for lower electronic states, 2 runs (87 to 106 atoms): 48 to 62 s each on 16 vCPUs (AMD EPYC, Intel Xeon).", "RPBE single point on a slab in our DFT code, with a search for lower electronic states, 2 runs (87 to 106 atoms): 24 to 34 s each on 16 vCPUs (AMD EPYC).", "searches for saddles and their ends with a learned potential, and not DFT (106 atoms): 30 s on one shared H100.", "rev-vdW-DF2 force constants of an adsorbate by finite differences in our DFT code, 4 runs (106 atoms): 541 to 1,230 s each on 16 vCPUs (AMD EPYC, Intel Xeon)."]}